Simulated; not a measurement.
{"formula": "Bi2AmO4Br", "space_group": "P4/mmm", "property": "electric field gradients and quadrupole couplings", "method": {"name": "r²SCAN", "program": "dft", "known_error": "In our tests on 74 crystals, none a known magnet or with a U, 83 quadrupole couplings lay typically 10% from the measured ones, but small ones can be far off, and in four salts with nearly degenerate d orbitals Fe's Mössbauer splittings were mostly 1.6 to 3 times too large."}, "notes": ["The gradients are for atoms at rest. Vzz is the tensor's principal value of largest size. A coupling is the size of eQVzz/h, for the isotope's tabulated quadrupole moment Q (Stone, IAEA, INDC(NDS)-0833, 2021, and for Bi arXiv:2503.19488). The gradients are calculated with harder PAW data than usual, which can change the gradients at elements other than Bi by about a tenth.", "Spin–orbit coupling is left out, which can move the gradients at and beside Bi and Am. In our tests it moved some heavy elements' by next to nothing, and Bi's in Bi₂Se₃ by over half.", "The gradients are those of the magnetic state, whose order, uneven filling of the orbitals or slight distortion can give a site a gradient or an asymmetry that the structure's symmetry forbids. Where it makes a site's atoms differ, the largest is given. An NQR line leaves out the hyperfine field of that order, which would split it.", "The remaining notes are on the crystal's structure and ground state.", "Nearly all the compounds of Am from which the hull is built are copies of like elements' compounds, so a missing competing phase is likelier than usual.", "A partly filled 5f shell has several states in r²SCAN, and a calculation can end in one that is up to 0.1 eV per atom above the lowest, with another gap and another ranking of the magnetic orders. In our tests against measurement, r²SCAN bound trivalent americium too weakly, by about 0.8 eV for each Am atom, and tetravalent by 0.4. So it can make americium divalent where it really isn't.", "The ground state's moments on americium are the spins alone, without the orbital moments that spin–orbit coupling brings. In trivalent americium, the usual kind, the orbital moment cancels the spin, so americium may really have no moment.", "r²SCAN can give a metal moments that are too large, or that the real one lacks, and can choose the wrong order."], "caution": "Some of these results are doubtful; see the notes after them.", "values": {"sites": {"Bi": {"Vzz_1e21_V_per_m2": -21.9, "asymmetry": 0.0, "Vzz_axis": "along c", "isotope": "209Bi", "quadrupole_coupling_size_MHz": 223, "highest_NQR_line_MHz": 37.2}, "Am": {"Vzz_1e21_V_per_m2": null}, "O": {"Vzz_1e21_V_per_m2": 6.76, "asymmetry": 0.86, "isotope": "17O", "quadrupole_coupling_size_MHz": 4.19, "highest_NQR_line_MHz": 1.13}, "Br": {"Vzz_1e21_V_per_m2": 2.2, "asymmetry": 0.0, "isotope": "79Br", "quadrupole_coupling_size_MHz": 16.5, "highest_NQR_line_MHz": 8.23}}}, "structure": {"cell": {"a": 3.93, "c": 9.323}, "sites": [["Bi", "2g", 0, 0, 0.272], ["Am", "1c", 0.5, 0.5, 0], ["O", "4i", 0, 0.5, 0.1561], ["Br", "1d", 0.5, 0.5, 0.5]], "relaxed_in": "r²SCAN", "starting_structure": "a calculated one, made by putting other elements into a structure from the Materials Project or the Crystallography Open Database, with its cell estimated from like compounds, by learned potentials and a fit to DFT's volumes"}, "ground_state": {"method": "r²SCAN", "program": "dft", "energy_above_hull_meV_per_atom": 0, "magnetic_order": "antiferromagnetic"}, "notes_on_the_results": {"notes": ["In 10²¹ V/m², Vzz comes out as −19.6 (asymmetry 0.00) at Am. That isn't given as a value, since the f shell may be partly filled, and this calculation can't be relied on for which of its orbitals are filled.", "By Löwdin's projections, Bi's p orbital along the axis of Vzz holds 0.66 electrons, and the two across it 0.53 each on average. These counts move charge from anions to cations, so they compare only between sites with like neighbours, and to about 0.03 electron. In our tests an imbalance of under 0.2 electron followed the gradient poorly.", "At O and Br, a coarser mesh of k-points may change the gradient by up to a quarter, or by 0.04 × 10²¹ V/m² where it is small.", "Where the asymmetry is near 1, Vzz's sign and axis say little.", "The remaining notes are on the crystal's structure and ground state.", "r²SCAN puts the filled 5f levels of americium too high and the empty ones too low, which can close a gap. Such salts are usually insulators, so the real crystal may well have a gap.", "Spin–orbit coupling takes the ground state's density of states at the Fermi level from 0.09 to 0.00 per eV per atom."]}, "run_times": {"this_property": ["r²SCAN single point with electric field gradients, 2 runs (16 atoms, spin-polarised, 800 eV cutoff): 57 s (800 k-points) and 2.9 min (392 k-points) on 16 vCPUs.", "r²SCAN single point (16 atoms, 400 k-points, spin-polarised): 53 s on 16 vCPUs (Intel Xeon).", "Together these used 75 vCPU-minutes."]}}